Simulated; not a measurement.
{"formula": "Ag2MnAsSe4", "space_group": "I-4", "property": "band gap", "method": {"name": "HSE06, without phonons or spin–orbit coupling", "program": "dft", "known_error": "In our tests HSE06 left no gap in two magnets that are measured to have one of about 1 eV or more."}, "notes": ["The calculation keeps the crystal's symmetry, so it could miss a gap that needs orbitals or charges to order, or atoms to pair.", "The remaining notes are on the crystal's structure and ground state.", "r²SCAN+rVV10 can give a metal moments that are too large, or that the real one lacks, and can choose the wrong order."], "caution": "The crystal's structure or ground state is in some doubt; see the notes after the results.", "values": {"band_gap_eV": 0.0}, "structure": {"cell": {"a": 6.029, "c": 11.267}, "sites": [["Ag", "2a", 0, 0, 0], ["Ag", "2c", 0, 0.5, 0.25], ["Mn", "2b", 0, 0, 0.5], ["As", "2d", 0, 0.5, 0.75], ["Se", "8g", 0.2288, 0.2511, 0.6235]], "relaxed_in": "r²SCAN+rVV10", "starting_structure": "a calculated one from the Alexandria database"}, "ground_state": {"method": "r²SCAN+rVV10", "program": "dft", "energy_above_hull_meV_per_atom": 103, "band_gap_eV": 0.0, "magnetic_order": "ferromagnetic"}, "notes_on_the_results": {"notes": ["The valence and conduction bands overlap, by at least 0.11 eV.", "It isn't counted as a half-metal in HSE06: the minority spin has a gap of 1.42 eV, but the Fermi level lies at or beyond its lower edge.", "The remaining notes are on the crystal's structure and ground state.", "The Mn ions lie on a symmetry axis and, by a rough count from the net moment, may have their d level partly filled, and no run started from a Jahn–Teller distortion that alternates from ion to ion. So r²SCAN+rVV10 could have missed a gap that needs such a distortion, or an order of the orbitals or charges.", "The ground state's bands, in r²SCAN+rVV10, touch or overlap only slightly, and that functional can close a real gap."]}, "run_times": {"this_property": ["HSE06 single point with band energies, 2 runs (8 atoms, 75 k-points, bands at 6 k-points, spin-polarised): 55 to 78 s each on 16 vCPUs (AMD EPYC).", "PBEsol+U single point, 2 runs (8 atoms, 16 k-points, spin-polarised): 7 to 8 s each on 4 vCPUs (AMD EPYC).", "PBEsol+U search for the lowest filling of the orbitals (8 atoms, 16 k-points, spin-polarised, light settings): 6 s on 4 vCPUs (AMD EPYC).", "Together these used 37 vCPU-minutes."]}}